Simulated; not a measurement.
{"formula": "AuSbOSe", "space_group": "P2_1", "property": "relaxed structure and formation energy", "method": {"name": "r²SCAN", "program": "our DFT code", "known_error": "On compounds other than oxides and halides in our tests, it missed measured formation enthalpies by 0.06 eV per atom and volumes by 1.6% on average. Its competing phases and elements may have used any of our builds. Put on one zero, their energies agreed within 0.13 meV per atom in nine of ten, but about one magnetic run in fifty ended in another state."}, "notes": ["The values with spin–orbit coupling rest on a further run, with no atom moved. All the others leave it out. In our tests on six compounds, our DFT code and VASP differed by 0.01 eV per atom on average in the coupling's effect on the formation energy.", "The hull is built from a list of measured and predicted phases of these elements, in the same method. Most of those were relaxed by a learned potential and then loosely by DFT, which in a few left the potential's cell as it was.", "In our tests the cohesive energies of 22 transition metals missed by 0.4 eV per atom on average, and a compound carries its elements' errors in proportion.", "A label such as Au1 counts that element's sites, in the structure's order.", "The formation energy is relative to fcc Au, rhombohedral Sb, O₂ molecules and trigonal Se.", "Our list of phases has no other structure of this formula, so none was compared.", "In our tests on compounds of Rh, Ir, Pd, Pt or Au with oxygen or a halogen, the gap in r²SCAN was typically 30 to 50% narrower than HSE06's, which may itself be too wide."], "caution": "Some of these results are doubtful; see the notes after them.", "structure": {"cell": {"a": 6.446, "b": 5.356, "c": 12.142, "beta": 101.49}, "sites": [["Au", "2a", 0.1496, 0, 0.4933], ["Au", "2a", 0.3845, 0.795, 0.3032], ["Sb", "2a", 0.1013, 1.1035, 0.8211], ["Sb", "2a", 0.4625, 1.0793, 0.0779], ["O", "2a", 0.3275, 0.8419, 0.9528], ["O", "2a", 0.3009, 0.3205, 0.932], ["Se", "2a", -0.0539, 0.5328, 0.7095], ["Se", "2a", 0.3511, 0.9709, 0.6841]], "relaxed_in": "r²SCAN", "before_relaxation": {"source": "a calculated one from the Open Quantum Materials Database", "space_group": "P2_1", "cell": {"a": 5.97, "b": 5.61, "c": 11.077, "beta": 96.75}, "sites": [["Au", "2a", 0.1331, 0, 0.4923], ["Au", "2a", 0.3399, 0.7505, 0.2944], ["Sb", "2a", 0.0845, 0.9864, 0.8469], ["Sb", "2a", 0.4997, 0.989, 0.0923], ["O", "2a", 0.2824, 0.7624, 0.9734], ["O", "2a", 0.287, 0.2236, 0.9689], ["Se", "2a", 0.0101, 0.5034, 0.7252], ["Se", "2a", 0.3804, 0.9293, 0.6832]]}}, "values": {"formation_energy_eV_per_atom": -0.574, "energy_above_hull_meV_per_atom": 104, "cohesive_energy_eV_per_atom": 3.41, "band_gap_eV": 1.8, "gap_is_direct": false, "least_direct_gap_eV": 1.89, "density_g_per_cm3": 6.69, "volume_Å3_per_atom": 25.67, "magnetic_order": "none", "formation_energy_with_spin_orbit_eV_per_atom": -0.554, "band_gap_with_spin_orbit_eV": 1.75, "least_direct_gap_with_spin_orbit_eV": 1.8, "dimensions_of_bonding": 3, "is_polar": true, "nearest_neighbours_Å": {"Sb–O": 2.03, "Au–Se": 2.42}, "neighbours": {"Au1 and Au2": "2 Se at 2.42 to 2.46 Å (163 to 165° apart)", "Sb1": "2 O at 2.03 and 2.39 Å (71° apart), 3 Se (1 at 2.63, 1 at 2.75 and 1 at 3.41 Å) and 1 Au at 3.35 Å", "Sb2": "4 O (2 at 2.04, 1 at 2.08 and 1 at 2.27 Å) [SbO₄, all to one side, with angles of 71 to 124°]", "O1": "3 Sb (2 at 2.04 and 1 at 2.39 Å, the nearest two 111° apart)", "O2": "3 Sb (1 at 2.03, 1 at 2.08 and 1 at 2.27 Å)", "Se1": "2 Au at 2.42 and 2.46 Å (82° apart) and 2 Sb at 2.75 and 3.41 Å", "Se2": "2 Au at 2.42 and 2.43 Å and 1 Sb at 2.63 Å"}, "shortest_distances_of_other_pairs_Å": {"Au–Au": 3.2, "Au–Sb": 3.26, "Sb–Sb": 3.37}, "lowest_mixture_of_other_formulas": [{"formula": "Sb2O3", "space_group": "Fd-3m", "share_of_atoms": 0.417, "formation_energy_eV_per_atom": -1.406, "structure_is_from": "the Materials Project"}, {"formula": "AuSe", "space_group": "C2/m", "share_of_atoms": 0.25, "formation_energy_eV_per_atom": -0.132, "structure_is_from": "the Materials Project"}, {"formula": "Sb2Se3", "space_group": "Pnma", "share_of_atoms": 0.208, "formation_energy_eV_per_atom": -0.287, "structure_is_from": "the Materials Project"}, {"formula": "Au", "share_of_atoms": 0.125}], "energy_above_that_mixture_meV_per_atom": 104}, "notes_on_the_results": {"notes": ["DFT reaches this structure both by itself and after a learned potential has taken the relaxation's first steps. No distortion of lower symmetry was looked for, except any that an order of spins or orbitals brings, so the crystal may be unstable against one.", "The crystal's relaxation moved far from the starting structure.", "Through its 2 O and 3 Se, Sb1 shares an edge with 1 Sb, and corners with 4 Sb (Sb–O/Se–Sb 120 to 136°). Through its 4 O, Sb2 shares edges with 3 Sb, and corners with 2 Sb (Sb–O–Sb 128 to 136°). That count leaves out Au.", "No moments survive from a start with parallel spins.", "The band gap is indirect, from the zone-boundary point k = (0.5, 0, −0.5) to the zone-boundary point k = (0.5, 0, 0). At their nearest, the two edges' k-points lie 0.26 Å⁻¹ apart. The least direct gap lies at a point near k = (0.4, 0, 0.27). Here k is in the reciprocal axes of the conventional cell."]}, "run_times": {"relaxation_and_ground_state": ["The learned potential PET-MAD, first guess at the structure, which DFT may not use (16 atoms): 12 s on 4 vCPUs (AMD EPYC).", "Our DFT code, r²SCAN single point, 3 runs (16 atoms): from 15 s (18 k-points) to 36 s (24 k-points, spin-polarised) on 4 vCPUs (AMD EPYC), summing to 86 s.", "Our DFT code, r²SCAN single point (16 atoms, 105 k-points): 15 s on 16 vCPUs (AMD EPYC).", "Our DFT code, r²SCAN relaxation, 2 runs (16 atoms, 24 k-points): 9 s (2 steps) and 30 s (15 steps) on 16 vCPUs (AMD EPYC).", "Our DFT code, r²SCAN relaxation, 2 runs (16 atoms, 18 k-points): 12 s (2 steps) and 70 s (14 steps) on 4 vCPUs (AMD EPYC).", "Our DFT code, r²SCAN single point with band energies, 3 runs (16 atoms, 24 k-points): from 18 s (bands at 37 k-points) to 22 s (bands at 70 k-points) on 16 vCPUs (AMD EPYC), summing to 59 s.", "Our DFT code, r²SCAN+SOC single point with band energies (16 atoms, 18 k-points, bands at 12 k-points): 29 s on 16 vCPUs (AMD EPYC).", "Together these used 50 vCPU-minutes."]}}